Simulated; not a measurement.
{"formula": "VWCo6", "space_group": "P-6m2", "property": "plasma frequency and Fermi velocity", "method": {"name": "r²SCAN", "program": "The DFT code and BoltzTraP2 26.3.1", "known_error": "In our tests on 28 metals, its plasma frequencies missed the measured ones by 13% in the median and were mostly too high, most of all in the magnets Fe and FeSn, at 1.7 and 2.6 times the measured."}, "notes": ["BoltzTraP2 interpolated the bands from 189 irreducible k-points. The sums over the Fermi surface are at 300 K, without spin–orbit coupling. The plasma frequency is Drude's, unscreened. All electrons are taken to have one mean free path λ, which isn't calculated. Correlations that make electrons heavier are left out.", "These are the figures of the magnetic order that is given, and can change much with that order.", "The remaining notes are on the crystal's structure and ground state.", "r²SCAN puts the magnetic metals Cr, Fe and Co too low in energy beside many of their compounds, so one that has been made can seem unstable, most of all where that element is among its competing phases.", "r²SCAN can give a metal moments that are too large, or that the real one lacks, and can choose the wrong order."], "structure": {"cell": {"a": 5.027, "c": 4.042}, "sites": [["V", "1a", 0, 0, 0], ["W", "1d", "1/3", "2/3", 0.5], ["Co", "3j", 0.505, 0.495, 0], ["Co", "3k", 0.8308, 0.1692, 0.5]], "relaxed_in": "r²SCAN", "starting_structure": "a calculated one, made by putting other elements into a structure from the Materials Project or the Crystallography Open Database and relaxing it with the learned potential PET-OMat"}, "values": {"plasma_frequency_eV": 2.73, "rms_fermi_velocity_1e5_m_per_s": 3.67, "resistivity_times_mean_free_path_1e-16_ohm_m2": 28.3, "lowest_plasma_frequency_eV": 2.55, "highest_plasma_frequency_eV": 3.04, "resistivity_times_mean_free_path_along_best_axis_1e-16_ohm_m2": 20.8, "resistivity_times_mean_free_path_along_worst_axis_1e-16_ohm_m2": 34.5, "spin_polarisation_of_current_percent": -41}, "ground_state": {"method": "r²SCAN", "program": "dft", "energy_above_hull_meV_per_atom": 74, "magnetic_order": "ferrimagnetic"}, "notes_on_the_results": {"notes": ["The plasma frequency is 2.55 eV in the ab plane and 3.04 along c, with a root mean square of 2.73.", "The resistivity times λ is 34.5 × 10⁻¹⁶ Ω m² in the ab plane and 20.8 along c, with a harmonic mean of 28.3.", "The mean plasma frequency is 1.48 eV for the majority spin and 2.29 eV for the minority spin, which add in squares. In these sums the two spins have 0.05 and 0.18 states per eV and atom, with root-mean-square velocities of 4.32 and 3.47 × 10⁵ m/s. With one relaxation time, the current's spin polarisation is 41%, in favour of the minority spin."]}, "run_times": {"this_property": ["r²SCAN single point with band energies, 3 runs (8 atoms, 1,200 k-points, spin-polarised): from 14 s (bands at 84 k-points) to 33 s (bands at 320 k-points) on 16 vCPUs (AMD EPYC), summing to 65 s.", "BoltzTraP2, band interpolation and Boltzmann transport, 2 runs (8 atoms, 19 bands): 11 s (84 irreducible k-points) and 12 s (189 irreducible k-points) on 4 vCPUs (AMD EPYC).", "Together these used 19 vCPU-minutes."]}}